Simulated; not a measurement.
{"formula": "Ba7Au5", "space_group": "C2/m", "property": "relaxed structure and formation energy", "method": {"name": "r²SCAN", "program": "dft", "known_error": "On alloys and other crystals with few anions or none in our tests, it missed measured formation enthalpies by 0.05 eV per atom and volumes by 1.5% on average. Its competing phases and elements may have used any of our builds. Put on one zero, their energies agreed within 0.13 meV per atom in nine of ten, but about one magnetic run in fifty ended in another state."}, "notes": ["A learned potential took the relaxation's first steps, and DFT finished it. No distortion of lower symmetry was looked for, except any that an order of spins or orbitals brings, so the crystal may be unstable against one.", "The values with spin–orbit coupling rest on a further run, with no atom moved. All the others leave it out.", "The hull is built from a list of measured and predicted phases of these elements, in the same method. Most of those were relaxed by a learned potential and then loosely by DFT, which in a few left the potential's cell as it was.", "In our tests the cohesive energies of 22 transition metals missed by 0.4 eV per atom on average, and a compound carries its elements' errors in proportion.", "The states at the Fermi level are averaged over about 0.1 eV.", "A label such as Ba1 counts that element's sites, in the structure's order.", "The formation energy is relative to bcc Ba and fcc Au.", "Our list of phases has no other structure of this formula, so none was compared."], "structure": {"cell": {"a": 15.526, "b": 4.598, "c": 14.125, "beta": 104.33}, "sites": [["Ba", "2a", 0, 0, 0], ["Ba", "4i", 0.1542, 0, 0.5494], ["Ba", "4i", 0.2397, 0, 0.857], ["Ba", "4i", 0.4598, 0, 0.716], ["Au", "2d", 0, 0.5, 0.5], ["Au", "4i", 0.2011, 0, 0.3153], ["Au", "4i", 0.3831, 0, 0.0756]], "relaxed_in": "r²SCAN", "before_relaxation": {"source": "a calculated one from the Alexandria database", "space_group": "C2/m", "cell": {"a": 15.69, "b": 4.64, "c": 14.249, "beta": 104.43}, "sites": [["Ba", "2a", 0, 0, 0], ["Ba", "4i", 0.1541, 0, 0.5479], ["Ba", "4i", 0.2407, 0, 0.8573], ["Ba", "4i", 0.4608, 0, 0.7165], ["Au", "2d", 0, 0.5, 0.5], ["Au", "4i", 0.2016, 0, 0.3143], ["Au", "4i", 0.3828, 0, 0.0757]]}}, "values": {"formation_energy_eV_per_atom": -0.665, "energy_above_hull_meV_per_atom": 14, "cohesive_energy_eV_per_atom": 3.28, "band_gap_eV": 0.0, "states_at_fermi_level_per_eV_per_atom": 0.64, "unenhanced_sommerfeld_coefficient_mJ_per_K2_per_mol_of_atoms": 1.52, "density_g_per_cm3": 6.62, "volume_Å3_per_atom": 40.71, "magnetic_order": "none", "formation_energy_with_spin_orbit_eV_per_atom": -0.659, "band_gap_with_spin_orbit_eV": 0.0, "states_at_fermi_level_with_spin_orbit_per_eV_per_atom": 0.62, "dimensions_of_bonding": 3, "is_polar": false, "nearest_neighbours_Å": {"Ba–Au": 3.26}, "neighbours": {"Ba1": "4 Au at 3.27 Å [square]", "Ba2": "5 Au (2 at 3.27, 2 at 3.44 and 1 at 3.56 Å) and 5 Ba (1 at 4.22, 2 at 4.26 and 2 at 4.38 Å)", "Ba3": "5 Au (2 at 3.27, 1 at 3.33 and 2 at 3.63 Å) and 1 Ba at 4.22 Å", "Ba4": "4 Au (1 at 3.26, 1 at 3.33 and 2 at 3.34 Å)", "Au1 and Au3": "6 Ba at 3.26 to 3.33 Å [octahedron, angles 84 to 96°]", "Au2": "7 Ba at 3.34 to 3.63 Å"}, "lowest_mixture_of_other_formulas": [{"formula": "Ba3Au2", "space_group": "R-3", "share_of_atoms": 0.833, "formation_energy_eV_per_atom": -0.657, "structure_is_from": "the Materials Project"}, {"formula": "BaAu", "space_group": "Pnma", "share_of_atoms": 0.167, "formation_energy_eV_per_atom": -0.789, "structure_is_from": "the Materials Project"}], "energy_above_that_mixture_meV_per_atom": 14}, "notes_on_the_results": {"notes": ["The relaxed crystal is itself among the listed phases, one from Alexandria.", "No lower state came from starting with parallel or opposed spins. The first, coarse run had moments, which died in the relaxation."]}, "run_times": {"relaxation_and_ground_state": ["The learned potential PET-MAD, first guess at the structure, which DFT may not use (12 atoms): 12 s on 4 vCPUs (AMD EPYC).", "r²SCAN single point, 2 runs (12 atoms): 15 s (80 k-points, light settings) and 27 s (25 k-points, spin-polarised) on 4 vCPUs (AMD EPYC).", "r²SCAN single point, 11 runs (12 atoms, 80 k-points, spin-polarised, light settings): 15 to 24 s each on 16 vCPUs (AMD EPYC), summing to 3.3 min.", "r²SCAN relaxation, 2 runs (12 atoms): 23 s (225 k-points, 2 steps) and 35 s (80 k-points, spin-polarised, 5 steps) on 16 vCPUs (AMD EPYC).", "r²SCAN single point with band energies (12 atoms, 120 k-points, bands at 168 k-points): 19 s on 16 vCPUs (AMD EPYC).", "r²SCAN single point with density of states (12 atoms, 40 k-points, 320-point k-mesh for the density of states): 21 s on 16 vCPUs (AMD EPYC).", "r²SCAN+SOC single point with density of states (12 atoms, 40 k-points, 320-point k-mesh for the density of states): 82 s on 16 vCPUs (AMD EPYC).", "Together these used 1.7 vCPU-hours."]}}